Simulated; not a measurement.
{"formula": "EuOF", "space_group": "P4/nmm", "property": "magnetic ground state among collinear orders", "method": {"name": "r²SCAN", "program": "dft", "known_error": "On compounds whose moments are Eu's in our tests, it told rightly whether a magnet has a net moment or is an antiferromagnet in 40 of 65, gave a net moment to 25 of the 51 antiferromagnets, and gave moments to all 6 that have no magnetic order. Its competing phases and elements may have used any of our builds. Put on one zero, their energies agreed within 0.13 meV per atom in nine of ten, but about one magnetic run in fifty ended in another state."}, "notes": ["The moments are spins alone, and a site's is that within a sphere whose radius is about 0.4 of its atom's shortest bond.", "r²SCAN puts Eu's filled 4f levels too high, which narrows the gap of a compound of divalent Eu or closes it, and its volume can be 5% too small. It also binds trivalent Eu too weakly, by about 0.6 eV for each Eu atom beyond its usual error, in our test against measurement.", "Beside the open 4f shell of trivalent Ce, Eu or Yb, the gap in r²SCAN usually opens at the 4f levels, and was 4 to 8 times too narrow in our tests on five oxides."], "caution": "Some of these results are doubtful; see the notes after them.", "structure": {"origin_choice": 2, "cell": {"a": 3.903, "c": 5.598}, "sites": [["Eu", "2c", 0.25, 0.25, 0.2171], ["O", "2a", 0.75, 0.25, 0], ["F", "2b", 0.75, 0.25, 0.5]], "relaxed_in": "r²SCAN", "starting_structure": "a calculated one from the Alexandria database"}, "values": {"magnetic_order": "ferromagnetic", "kind_of_order_is_decided_in_this_method": false, "net_moment_μB_per_formula_unit": 6.0, "magnetisation_T": 1.64, "site_moments_μB": {"Eu": 5.96, "O": -0.13}, "list_of_orders": [{"order": "spins opposed in none of the Eu–Eu pairs at 3.68 Å and all at 4.20 Å", "energy_meV_per_magnetic_atom": -0.1}, {"order": "parallel spins", "energy_meV_per_magnetic_atom": 0}, {"order": "spins opposed in half of the Eu–Eu pairs at 3.68 Å, half at 4.20 Å and all at 5.60 Å", "energy_meV_per_magnetic_atom": 5.3}, {"order": "spins opposed in half of the Eu–Eu pairs at 3.68 Å, half at 4.20 Å and none at 5.60 Å", "energy_meV_per_magnetic_atom": 5.4}, {"order": "spins opposed in all of the Eu–Eu pairs at 3.68 Å and all at 4.20 Å", "energy_meV_per_magnetic_atom": 9.3}]}, "ground_state": {"method": "r²SCAN", "program": "dft", "energy_above_hull_meV_per_atom": 0}, "notes_on_the_results": {"notes": ["By their coarse meshes of k-points, the list's energies can be several meV off.", "Its Eu has a moment of about 6 μB, which marks it as trivalent, or nearly so. The real trivalent ion has no moment in its ground state, since its orbital moment, which is left out here, cancels its spin. r²SCAN also puts its one empty majority-spin 4f level at or just above the Fermi level, which closes any real gap or makes it far too narrow.", "The magnetic order is undecided, since the lowest states are too close to rank with confidence. One of them has opposed spins and no net moment, and the values are for another.", "No state is clearly lower than this one, of those found from eight collinear starts. The list's distances and energies, per Eu, are from rougher runs with fewer k-points, on the structure relaxed from parallel spins. With the full k-points, and relaxed only where that promised a gain, the best other state lies 0.1 meV per Eu lower. That is so slight that parallel spins are shown by convention. The list leaves out further states, from +9.7 up."]}}